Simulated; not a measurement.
{"formula": "C15H13N5O", "space_group": "P-1", "property": "electric field gradients and quadrupole couplings", "method": {"name": "r²SCAN+rVV10", "program": "dft", "known_error": "In our tests on 74 crystals, 83 quadrupole couplings of various elements lay typically 10% from the measured ones, and within 25% four times in five, though small ones can be far off."}, "notes": ["The gradients are for atoms at rest. Vzz is the tensor's principal value of largest size. A coupling is the size of eQVzz/h, for the isotope's tabulated quadrupole moment Q (Stone, IAEA, INDC(NDS)-0833, 2021). A site's number counts its element's sites in the structure's order.", "Our tests had no ²H, and no ¹⁴N in a molecule. Where water or a CH₃, NH₃ or NH₄ group turns, a measured coupling is an average, and can be far smaller.", "The remaining notes are on the crystal's structure and ground state.", "In a crystal of molecules, the gap in r²SCAN+rVV10 was typically 35 to 45% narrower than by G₀W₀ in our tests."], "caution": "Some of these results are doubtful; see the notes after them.", "structure": {"cell": {"a": 7.581, "b": 8.043, "c": 12.6, "alpha": 109.11, "beta": 92.03, "gamma": 115}, "sites": [["C", "2i", 0.0285, 0.0505, 0.1333], ["C", "2i", 0.0972, 0.5939, 0.7412], ["C", "2i", 0.0883, 0.5037, 0.2194], ["C", "2i", 0.19, 0.0683, 0.1632], ["C", "2i", 0.1882, 0.0802, 0.6622], ["C", "2i", 0.2413, 0.3799, 0.4806], ["C", "2i", 0.2432, 0.5158, 0.4589], ["C", "2i", 0.266, 0.4685, 0.9624], ["C", "2i", 0.2583, 0.6832, 0.4325], ["C", "2i", 0.2789, 0.6612, 0.3072], ["C", "2i", 0.3116, 0.8602, 0.3007], ["C", "2i", 0.3573, 0.7478, 0.1039], ["C", "2i", 0.3516, 0.2187, 0.6867], ["C", "2i", 0.3812, 0.0771, 0.1935], ["C", "2i", 0.4547, 0.6107, 0.2813], ["H", "2i", 0.0738, 0.6567, 0.6805], ["H", "2i", 0.0429, 0.9598, 0.6432], ["H", "2i", 0.1149, 0.968, 0.8959], ["H", "2i", 0.1472, 0.4847, 0.6973], ["H", "2i", 0.1331, 0.7131, 0.4523], ["H", "2i", 0.2124, 0.7076, 0.8154], ["H", "2i", 0.1874, 0.3122, 0.9105], ["H", "2i", 0.242, 0.2598, 0.4993], ["H", "2i", 0.3915, 0.8155, 0.4884], ["H", "2i", 0.4327, 0.5167, 0.192], ["H", "2i", 0.4652, 0.1958, 0.2763], ["H", "2i", 0.4535, 0.5201, 0.3302], ["H", "2i", 0.4667, 0.0996, 0.1272], ["O", "2i", 0.2961, 0.9871, 0.3792], ["N", "2i", 0.0699, 0.4501, 0.1097], ["N", "2i", 0.2289, 0.5494, 0.0672], ["N", "2i", 0.3538, 0.8881, 0.201], ["N", "2i", 0.4087, 0.6054, 0.9388], ["N", "2i", 0.4675, 0.7842, 0.0284]], "relaxed_in": "r²SCAN+rVV10", "starting_structure": "a measured one from the Crystallography Open Database"}, "values": {"sites": {"C1": {"Vzz_1e21_V_per_m2": -2.53, "asymmetry": 0.38}, "C2": {"Vzz_1e21_V_per_m2": 1.15, "asymmetry": 0.67}, "C3": {"Vzz_1e21_V_per_m2": 3.43, "asymmetry": 0.45}, "C4": {"Vzz_1e21_V_per_m2": -2.18, "asymmetry": 0.11}, "C5": {"Vzz_1e21_V_per_m2": -2.47, "asymmetry": 0.28}, "C6": {"Vzz_1e21_V_per_m2": -2.48, "asymmetry": 0.25}, "C7": {"Vzz_1e21_V_per_m2": -2.53, "asymmetry": 0.13}, "C8": {"Vzz_1e21_V_per_m2": -2.52, "asymmetry": 0.44}, "C9": {"Vzz_1e21_V_per_m2": 1.66, "asymmetry": 0.83}, "C10": {"Vzz_1e21_V_per_m2": -0.45, "asymmetry": 0.83}, "C11": {"Vzz_1e21_V_per_m2": 3.12, "asymmetry": 0.73}, "C12": {"Vzz_1e21_V_per_m2": 1.65, "asymmetry": 0.43}, "C13": {"Vzz_1e21_V_per_m2": -2.44, "asymmetry": 0.08}, "C14": {"Vzz_1e21_V_per_m2": 3.72, "asymmetry": 0.66}, "C15": {"Vzz_1e21_V_per_m2": -1.98, "asymmetry": 0.89}, "H1": {"Vzz_1e21_V_per_m2": 2.76, "asymmetry": 0.04, "isotope": "2H", "quadrupole_coupling_size_MHz": 0.19, "highest_NQR_line_MHz": 0.145}, "H2": {"Vzz_1e21_V_per_m2": 3.17, "asymmetry": 0.01, "isotope": "2H", "quadrupole_coupling_size_MHz": 0.219, "highest_NQR_line_MHz": 0.165}, "H3": {"Vzz_1e21_V_per_m2": 3.13, "asymmetry": 0.02, "isotope": "2H", "quadrupole_coupling_size_MHz": 0.216, "highest_NQR_line_MHz": 0.163}, "H4": {"Vzz_1e21_V_per_m2": 2.73, "asymmetry": 0.04, "isotope": "2H", "quadrupole_coupling_size_MHz": 0.188, "highest_NQR_line_MHz": 0.143}, "H5": {"Vzz_1e21_V_per_m2": 2.72, "asymmetry": 0.04, "isotope": "2H", "quadrupole_coupling_size_MHz": 0.188, "highest_NQR_line_MHz": 0.143}, "H6": {"Vzz_1e21_V_per_m2": 2.84, "asymmetry": 0.04, "isotope": "2H", "quadrupole_coupling_size_MHz": 0.196, "highest_NQR_line_MHz": 0.149}, "H7": {"Vzz_1e21_V_per_m2": 2.85, "asymmetry": 0.09, "isotope": "2H", "quadrupole_coupling_size_MHz": 0.197, "highest_NQR_line_MHz": 0.152}, "H8": {"Vzz_1e21_V_per_m2": 3.07, "asymmetry": 0.02, "isotope": "2H", "quadrupole_coupling_size_MHz": 0.212, "highest_NQR_line_MHz": 0.16}, "H9": {"Vzz_1e21_V_per_m2": 2.63, "asymmetry": 0.05, "isotope": "2H", "quadrupole_coupling_size_MHz": 0.181, "highest_NQR_line_MHz": 0.138}, "H10": {"Vzz_1e21_V_per_m2": 2.59, "asymmetry": 0.04, "isotope": "2H", "quadrupole_coupling_size_MHz": 0.179, "highest_NQR_line_MHz": 0.136}, "H11": {"Vzz_1e21_V_per_m2": 2.68, "asymmetry": 0.08, "isotope": "2H", "quadrupole_coupling_size_MHz": 0.185, "highest_NQR_line_MHz": 0.143}, "H12": {"Vzz_1e21_V_per_m2": 2.6, "asymmetry": 0.04, "isotope": "2H", "quadrupole_coupling_size_MHz": 0.18, "highest_NQR_line_MHz": 0.137}, "H13": {"Vzz_1e21_V_per_m2": 2.58, "asymmetry": 0.05, "isotope": "2H", "quadrupole_coupling_size_MHz": 0.178, "highest_NQR_line_MHz": 0.136}, "O": {"Vzz_1e21_V_per_m2": -15.3, "asymmetry": 0.07, "isotope": "17O", "quadrupole_coupling_size_MHz": 9.48, "highest_NQR_line_MHz": 2.84}, "N1": {"Vzz_1e21_V_per_m2": -9.69, "asymmetry": 0.83, "Vzz_axis": "at 41° to its shortest bond (to C)", "isotope": "14N", "quadrupole_coupling_size_MHz": 4.79, "highest_NQR_line_MHz": 4.58}, "N2": {"Vzz_1e21_V_per_m2": -6.92, "asymmetry": 0.67, "Vzz_axis": "at 87° to its shortest bond (to C)", "isotope": "14N", "quadrupole_coupling_size_MHz": 3.42, "highest_NQR_line_MHz": 3.14}, "N3": {"Vzz_1e21_V_per_m2": -9.14, "asymmetry": 0.12, "Vzz_axis": "at 86° to its shortest bond (to C)", "isotope": "14N", "quadrupole_coupling_size_MHz": 4.52, "highest_NQR_line_MHz": 3.52}, "N4": {"Vzz_1e21_V_per_m2": -9.03, "asymmetry": 0.51, "Vzz_axis": "at 39° to its shortest bond (to C)", "isotope": "14N", "quadrupole_coupling_size_MHz": 4.46, "highest_NQR_line_MHz": 3.91}, "N5": {"Vzz_1e21_V_per_m2": -7.9, "asymmetry": 0.76, "Vzz_axis": "at 42° to its shortest bond (to C)", "isotope": "14N", "quadrupole_coupling_size_MHz": 3.9, "highest_NQR_line_MHz": 3.67}}}, "ground_state": {"method": "r²SCAN+rVV10", "program": "dft", "energy_above_hull_meV_per_atom": 449, "magnetic_order": "none"}, "notes_on_the_results": {"notes": ["By Löwdin's projections, N1's p orbital along the axis of Vzz holds 1.55 electrons, and the two across it 1.10 each on average; N3's p orbital along the axis of Vzz holds 1.58 electrons, and the two across it 1.18 each on average; N4's p orbital along the axis of Vzz holds 1.54 electrons, and the two across it 1.11 each on average. These counts move charge from anions to cations, so they compare only between sites with like neighbours, and to about 0.03 electron. In our tests such counts followed large changes of a gradient, but not always those of about 10%.", "Where the asymmetry is near 1, Vzz's sign and axis say little.", "The remaining notes are on the crystal's structure and ground state.", "Its volume ends 7% smaller than in the measured structure from which it began. The calculation leaves out thermal and zero-point expansion."]}, "run_times": {"this_property": ["r²SCAN+rVV10 single point with electric field gradients (68 atoms, 75 k-points): 34 s on 16 vCPUs (Intel Xeon).", "r²SCAN+rVV10 single point (68 atoms, 75 k-points): 63 s on 16 vCPUs (Intel Xeon).", "Together these used 26 vCPU-minutes."]}}